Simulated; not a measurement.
{"formula": "TiRhSi", "space_group": "Pnma", "property": "relaxed structure and formation energy", "method": {"name": "r²SCAN", "program": "dft", "known_error": "On alloys and other crystals with few anions or none in our tests, it missed measured formation enthalpies by 0.05 eV per atom and volumes by 1.5% on average."}, "notes": ["A learned potential took the relaxation's first steps, and DFT finished it. No distortion of lower symmetry was looked for, except any that an order of spins or orbitals brings, so the crystal may be unstable against one.", "The hull is built from a list of measured and predicted phases of these elements, in the same method. Most of those were relaxed by a learned potential and then loosely by DFT, which in a few left the potential's cell as it was.", "In our tests the cohesive energies of 22 transition metals missed by 0.4 eV per atom on average, and a compound carries its elements' errors in proportion.", "The states at the Fermi level are averaged over about 0.1 eV.", "The formation energy is relative to ω-Ti (lower in r²SCAN than its usual form), fcc Rh and diamond Si."], "values": {"formation_energy_eV_per_atom": -1.026, "energy_above_hull_meV_per_atom": 0, "cohesive_energy_eV_per_atom": 5.96, "band_gap_eV": 0.0, "states_at_fermi_level_per_eV_per_atom": 0.84, "unenhanced_sommerfeld_coefficient_mJ_per_K2_per_mol_of_atoms": 1.97, "density_g_per_cm3": 6.91, "volume_Å3_per_atom": 14.33, "magnetic_order": "none", "dimensions_of_bonding": 3, "is_polar": false, "nearest_neighbours_Å": {"Rh–Si": 2.38, "Ti–Si": 2.68}, "neighbours": {"Ti": "5 Si (3 at 2.68 and 2 at 2.70 Å), 6 Rh at 2.85 to 2.94 Å and 4 Ti (2 at 3.27 and 2 at 3.28 Å)", "Rh": "4 Si (2 at 2.38, 1 at 2.39 and 1 at 2.43 Å), 2 Rh at 2.84 Å and 6 Ti at 2.85 to 2.94 Å [distorted cuboctahedron]", "Si": "4 Rh (2 at 2.38, 1 at 2.39 and 1 at 2.43 Å) and 5 Ti (3 at 2.68 and 2 at 2.70 Å)"}, "shortest_distances_of_other_pairs_Å": {"Si–Si": 3.65}, "lowest_mixture_of_other_formulas": [{"formula": "Ti2RhSi2", "space_group": "P4/mbm", "share_of_atoms": 0.556, "formation_energy_eV_per_atom": -0.932, "structure_is_from": "Alexandria"}, {"formula": "Rh2TiSi", "space_group": "I4/mmm", "share_of_atoms": 0.444, "formation_energy_eV_per_atom": -0.947, "structure_is_from": "OQMD"}], "energy_above_that_mixture_meV_per_atom": -87}, "structure": {"cell": {"a": 6.258, "b": 3.804, "c": 7.222}, "sites": [["Ti", "4c", 0.0238, 0.25, 0.1839], ["Rh", "4c", 0.1515, 0.25, 0.5648], ["Si", "4c", 0.269, 0.25, 0.8797]], "relaxed_in": "r²SCAN", "before_relaxation": {"source": "a calculated one from the Materials Project", "space_group": "Pnma", "cell": {"a": 6.263, "b": 3.803, "c": 7.226}, "sites": [["Ti", "4c", 0.0238, 0.25, 0.1833], ["Rh", "4c", 0.1517, 0.25, 0.5649], ["Si", "4c", 0.2693, 0.25, 0.8795]]}}, "notes_on_the_results": {"notes": ["Learned potentials relaxed some other structures of this formula and put them higher, and DFT didn't calculate them, so one may still be lower. The nearest is in space group Ima2, and is estimated to lie about 25 meV per atom higher.", "The relaxed crystal is itself among the listed phases, one from the Materials Project, and the Materials Project or the COD lists a sample in its space group.", "No lower state came from starting with parallel or opposed spins."]}, "run_times": {"relaxation_and_ground_state": ["r²SCAN single point, 13 runs (12 atoms): from 8 s (200 k-points, light settings) to 2.8 min (200 k-points, spin-polarised, light settings) on 4 vCPUs, summing to 17 min.", "r²SCAN single point, 5 runs: from 6 s (12 atoms, 540 k-points) to 26 s (24 atoms, 96 k-points, spin-polarised, light settings) on 16 vCPUs (AMD EPYC), summing to 1.7 min.", "r²SCAN relaxation (12 atoms, 224 k-points, 5 steps): 2.8 min on 4 vCPUs (AMD EPYC 7R43).", "r²SCAN single point with band energies (12 atoms, 240 k-points, bands at 246 k-points): 11 s on 16 vCPUs (AMD EPYC).", "Together these used 1.8 vCPU-hours."]}}